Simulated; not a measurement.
{"formula": "SrLaMgTaO6", "space_group": "Pc", "property": "point defect", "of": {"defect": "Ta vacancy"}, "method": {"name": "r²SCAN supercell at one k-point, searched from several starting structures in PBEsol, corrected for its size, and set against HSE06's band edges", "program": "VASP 6.6.1, with our DFT code for the band edges and the permittivity, and pydefect 0.10.1 for the correction"}, "notes": ["Charges from +3 to −5 were calculated, in a supercell of 80 atoms whose images lie 11.3 Å apart. There, at one mean-value k-point, away from Γ, VASP relaxed 98 defect structures with PBEsol, and then, with r²SCAN, the best at each charge that the defect held. A relaxation stops, often at its first step in the second functional, once it is predicted to gain under 4 meV more in the first or 8 meV in the second, and that gain is counted. One that runs out of steps may have up to 50 meV left. The size correction (after Kumagai and Oba) uses a static permittivity of 23 to 25 by axis.", "The band edges are HSE06's, by our DFT code, 5.8 eV apart. Aligned by the mean electrostatic potential, HSE06's valence-band top lies 0.75 eV below r²SCAN's, and its conduction-band bottom 0.41 eV above r²SCAN's, whose gap is 4.65 eV with the supercell's settings. These values leave out spin–orbit coupling, which narrows the ground state's gap by 0.04 eV. Unless it is said below, a deep level stays put while those edges move, so its depth changes by that edge's shift.", "Only the nearest neighbours are listed, so longer bonds may be left out.", "The remaining notes are on the crystal's structure and ground state.", "In a wide-gap oxide of Ti, V, Nb, Ta, Mo or W, the gap in r²SCAN is typically 0 to 15% below the measured edge of absorption, by our tests."], "caution": "Some of these results are doubtful; see the notes after them.", "values": {"stable_charges": null, "transition_levels": null, "formation_energy_with_fermi_level_at_valence_band_top_eV": null, "formation_energy_with_fermi_level_in_mid_gap_eV": null}, "structure": {"cell": {"a": 5.629, "b": 5.666, "c": 9.751, "beta": 125.24}, "sites": [["Sr", "2a", 0, 0.2248, 0], ["La", "2a", 0.4856, 0.2854, 0.4982], ["Mg", "2a", 0.2448, 0.248, 0.7501], ["Ta", "2a", 0.7448, 0.247, 0.2497], ["O", "2a", 0.0004, 0.4804, 0.7882], ["O", "2a", 0.068, 0.0427, 0.2914], ["O", "2a", 0.4407, 0.4652, 0.2169], ["O", "2a", 0.5013, 0.0345, 0.7092], ["O", "2a", 0.5651, 0.2691, 0.0067], ["O", "2a", 0.9074, 0.2355, 0.4943]], "relaxed_in": "r²SCAN", "starting_structure": "a calculated one from the Materials Project"}, "ground_state": {"method": "r²SCAN", "program": "our DFT code", "energy_above_hull_meV_per_atom": 0, "magnetic_order": "none"}, "notes_on_the_results": {"notes": ["The defect's levels aren't settled, since at a charge of +3 a run didn't finish or didn't settle.", "The study goes on without counting those runs of the defect, so none of the numbers below is settled. As the Fermi level rises through the gap, the defect's charge goes from +3 to +2, then −1, then −3, then −4, then −5. (+3/+2) lies 0.67 eV above the valence-band top and 5.13 eV below the conduction-band bottom. (+2/−1) isn't settled: at a charge of 0, its hole might trap itself in so polar a crystal, and no distortion that would trap it was calculated. Whatever that state's energy, the charges +1 and −1 cross 1.51 eV above the valence-band top and 4.29 eV below the conduction-band bottom, so the acceptor level is at least that deep. The charge of +2 may not be stable at all, since the state at a charge of 0 may lie lower. (−1/−3) lies 2.06 eV above the valence-band top and 3.74 eV below the conduction-band bottom. It takes more than one electron at once, but there the charge −2 lies 0.09 eV higher, so near that a negative U isn't shown. (−3/−4) lies 2.07 eV above the valence-band top and 3.73 eV below the conduction-band bottom. (−4/−5) lies 2.20 eV above the valence-band top and 3.60 eV below the conduction-band bottom: its hole traps itself on a single O (one with 2 La, 1 Mg and 2 Sr neighbours). That comes from the closed shell's own orbital, counted from the band edge, which avoids the self-interaction that spreads such a carrier. This level moves with that edge, so HSE06's shift is no part of its depth.", "At a charge of −5, its 6 nearest O (at first 1.97 to 2.00 Å away) move about 0.15 Å outwards. At a charge of −3, its 6 nearest O (at first 1.97 to 2.00 Å away) move by up to 0.3 Å outwards and 0.3 Å inwards, and two O have formed a bond of 1.50 Å. At a charge of −1, one O atom nearby moves 1.6 Å, and then has 2 O at 1.47 Å. At a charge of +2, with one unpaired electron and 77% of the atoms' spin on three O, one O atom nearby moves 1.5 Å, and then has 1 O at 1.43 Å, while 2 other O atoms move 0.8 to 1.0 Å, and 6 atoms have between them formed 3 O–O bonds of 1.42 to 1.48 Å. At a charge of +3, one O atom nearby moves 1.7 Å, and then has 1 O at 1.35 Å, while one other O atom moves 1.4 Å towards the site, and 5 atoms have between them formed 3 O–O bonds of 1.35 to 1.40 Å. At a charge of −4 the defect has the trapped hole. 69% of its orbital is on one O, with 11% on another O nearby. The first O's bond to Mg, of 1.96 Å, lengthens by 0.08 Å, its 2 bonds to La, of 2.25 to 2.49 Å, lengthen by between 0.17 and 0.19 Å, and its 2 bonds to Sr, of 2.69 to 2.75 Å, change by between −0.02 and +0.05 Å.", "Formation energy, not settled: 1.95 eV with the Fermi level in mid-gap (2.48 eV at the valence-band top and −12.55 eV at the conduction-band bottom), under the conditions of growth that favour the defect most, with a chemical potential, counted from the element at 0 K, of −10.06 eV for Ta, in equilibrium with O₂ gas at 1000 K and 1 bar, solid Sr₃MgTa₂O₉ from our own calculations, solid La₂O₃ from the Materials Project and solid MgO from the Materials Project. Under the conditions that favour it least, it costs 10.06 eV more. Where the energy is below zero, the defect would form until it had moved the Fermi level.", "At a charge of −4 the defect can capture an electron from the conduction-band bottom, which frees 3.60 eV. Its luminescence isn't settled, since its levels aren't, so these numbers are only for information. The atoms then move, by 4.0 amu^½ Å in mass-weighted distance, and give 1.13 eV to phonons, so the emission peaks at 2.48 eV. Of that relaxation, 0.37 eV is the correction for the cell's size, mostly for the ions' polarisation beyond it. The motion and its forces are only those within the cell. By the forces that set off that motion, the phonons' mean energy is 47 meV, and so the Huang–Rhys factor is 24. That makes the band 0.54 eV wide at half its height in the cold, and 0.64 eV at 300 K. The two states' parabolas cross 1.4 eV up, which is the classical barrier to capture without light. Any error in HSE06's gap passes into these energies.", "At a charge of +3 and 0 at least one starting structure didn't settle, or rearranged the whole cell, and is left out. At a charge of −3 or above, the vacancy's holes can bond the anions around it in many ways. So further starting structures brought those anions together, or moved one towards the empty site. The most promising new structures, if any, were also relaxed in r²SCAN, and count where it finds them clearly lower. A still lower one isn't ruled out. Much of the conduction-band bottom lies on La, whose 4f levels r²SCAN misplaces, so the defect's levels are less sure than usual. At a charge of −5 the correction for the cell's size is 2.9 eV. It takes the charge as a point, and hasn't been tested here at so high a charge, so what rests on that state is less sure than usual.", "These further numbers aren't settled. A state at a charge of 0 isn't counted, since this method can't put a further, loosely held hole on the same footing as the trapped first one. If it is counted, then by r²SCAN's own states, at +3, +2, +1, 0, −1, −2, −3, −4 and −5, without the trapped one, the metastable (0/−1) lies 1.48 eV above the valence-band top, and (+2/−1) lies 1.64 eV above the valence-band top."], "on_the_method": {"known_error": "This sort of defect wasn't checked systematically, but donors' levels deeper than 0.1 eV were 0.4 eV from measured ones on average, and anion vacancies' 0.6 eV; formation energies were 0.5 eV off for Schottky and Frenkel pairs, nearly all in halides, and a like calculation of neutral oxygen vacancies was 0.8 eV off."}}, "run_times": {"this_property": ["Our DFT code, r²SCAN single point (20 atoms, 36 k-points): 13 s on 4 vCPUs (Intel Xeon).", "Our DFT code, HSE06 single point with band energies (20 atoms, 24 k-points, bands at 2 k-points): 91 s on 16 vCPUs (AMD EPYC).", "Our DFT code, r²SCAN single point with band energies (20 atoms, 80 k-points, bands at 4 k-points): 25 s on 4 vCPUs (Intel Xeon).", "Our DFT code, r²SCAN DFPT Γ-point phonons, permittivity and Born charges with their ground state (20 atoms, 36 k-points, further k-points of its own for the field's response): 65 s on 16 vCPUs (AMD EPYC).", "pydefect, finite-size charge corrections, 115 runs: 2 to 4 s each on 4 vCPUs, summing to 4.8 min.", "Its runs, timed or not, include those on the perfect crystal, and any on an element, but not those behind its hull of competing phases."]}}